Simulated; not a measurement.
{"formula": "La3BiTe3", "space_group": "R-3", "property": "electric field gradients and quadrupole couplings", "method": {"name": "r²SCAN+rVV10", "program": "dft", "known_error": "In our tests on 74 crystals, 83 quadrupole couplings of various elements lay typically 10% from the measured ones, and within 25% four times in five, though small ones can be far off."}, "notes": ["The gradients are for atoms at rest. Vzz is the tensor's principal value of largest size. A coupling is the size of eQVzz/h, for the isotope's tabulated quadrupole moment Q (Stone, IAEA, INDC(NDS)-0833, 2021, and for Bi arXiv:2503.19488). The gradients are calculated with harder PAW data than usual, which can change the gradients at elements other than Bi by about a tenth.", "Spin–orbit coupling is left out, which can move the gradients at and beside Bi and Te. In our tests it moved some heavy elements' by next to nothing, and Bi's in Bi₂Se₃ by over half.", "The remaining notes are on the crystal's structure and ground state.", "The ground state's two gaps alone don't show whether spin–orbit coupling has inverted the bands.", "Without spin–orbit coupling, the gap in r²SCAN+rVV10 of a compound of Pb, Bi or Po can be far wider than the real one, as it is in PbTe and Bi₂Te₃.", "With spin–orbit coupling a gap in r²SCAN+rVV10 is usually too narrow, unless the bands are inverted, so it needn't be nearer the real one than the gap without."], "caution": "Some of these results are doubtful; see the notes after them.", "structure": {"cell": {"a": 9.545, "c": 19.481}, "sites": [["La", "18f", 0.0128, 0.3855, 0.4215], ["Bi", "6c", 0, 0, 0.1613], ["Te", "18f", 0.0094, 0.2748, 0.5916]], "relaxed_in": "r²SCAN+rVV10", "starting_structure": "a calculated one from the Alexandria database"}, "values": {"sites": {"La": {"Vzz_1e21_V_per_m2": -4.01, "asymmetry": 0.62, "isotope": "139La", "quadrupole_coupling_size_MHz": 20.0, "highest_NQR_line_MHz": 4.1}, "Bi": {"Vzz_1e21_V_per_m2": 2.94, "asymmetry": 0.0, "Vzz_axis": "along c", "isotope": "209Bi", "quadrupole_coupling_size_MHz": 30.0, "highest_NQR_line_MHz": 5.01}, "Te": {"Vzz_1e21_V_per_m2": -3.92, "asymmetry": 0.84}}}, "ground_state": {"method": "r²SCAN+rVV10", "program": "dft", "energy_above_hull_meV_per_atom": 106, "magnetic_order": "none"}, "notes_on_the_results": {"notes": ["By Löwdin's projections, Bi's p orbital along the axis of Vzz holds 1.35 electrons, and the two across it 1.25 each on average. These counts move charge from anions to cations, so they compare only between sites with like neighbours, and to about 0.03 electron. In our tests an imbalance of under 0.2 electron followed the gradient poorly.", "Where the asymmetry is near 1, Vzz's sign and axis say little."]}, "run_times": {"this_property": ["r²SCAN+rVV10 single point with electric field gradients (14 atoms, 80 k-points, 800 eV cutoff): 26 s on 16 vCPUs (AMD EPYC).", "r²SCAN+rVV10 single point (14 atoms, 80 k-points): 14 s on 16 vCPUs (AMD EPYC).", "Together these used 11 vCPU-minutes."]}}